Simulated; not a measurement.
{"formula": "CaAlPaO5", "space_group": "C2/c", "property": "orbital make-up of the electronic states", "method": {"name": "r²SCAN, with Löwdin's projections of the states", "program": "our DFT code", "known_error": "In our tests on 61 crystals, our DFT code and VASP agreed within 0.05 eV on a centre and 1 point on a share nine times in ten, but another choice of orbitals often changes a share by 10 to 60% of itself, and typically moves a centre by 0.1 eV, or by 0.3 for an early metal's d and 0.7 for a metal's p."}, "notes": ["Our DFT code projects the states on free atoms' orbitals, made orthogonal by Löwdin's method, and our own script averages over energy, so counts and shares are approximate.", "A shell's centre is the mean energy of the middle 80% of its filled states, over all its element's atoms, and its marks are the means around their 10% and 90% points. Its count includes its share of the bonds, so a formally empty shell has one too.", "What a shell has below the lowest energy that is counted, as in the 2s bands of N, O and F, is left out, so its count can be short.", "Energies are from the valence-band top, and states are counted down to −12 eV. A shell may have gaps between its marks, so its centre is a mean and needn't be a level. Weight in a distant band can pull a mark far out, and the centre too.", "In reality the 5f states of Pa are much changed by spin–orbit coupling and by correlation, which are left out, so their figures are only a rough guide.", "The shares of the highest filled and the lowest empty state are means over any states that are degenerate with them. Those within 0.3 eV can differ, since a flatter band nearby can outweigh that state.", "The rest of the states lies in shells that aren't named, such as most elements' outer s, or in no orbital, as between the atoms. Most metals' empty p shells aren't projected on, so their neighbours' counts and shares take in part of that weight.", "The empty d shell of Ca is projected on for the shares, and not for the counts.", "The d shells of Ca and Pa are wide enough to take in part of the neighbours' states, so their weight in the filled states can be too high.", "The remaining notes are on the crystal's structure and ground state.", "Few compounds of Pa have been made, so a missing competing phase is likelier than usual.", "Where empty 5f levels set the gap, that in r²SCAN can be far narrower than a hybrid functional's, and we haven't tested it against measurement.", "With spin–orbit coupling a gap in r²SCAN is usually too narrow, so it needn't be nearer the real one than the gap without."], "structure": {"cell": {"a": 6.864, "b": 9.319, "c": 7.801, "beta": 112.34}, "sites": [["Ca", "4e", 0, 0.3449, 0.25], ["Al", "4e", 0, 0.6824, 0.25], ["Pa", "4a", 0, 0, 0], ["O", "4e", 0, 0.099, 0.25], ["O", "8f", 0.1237, 0.2034, 0.6404], ["O", "8f", 0.1711, 0.4394, 0.9115]], "relaxed_in": "r²SCAN", "starting_structure": "a calculated one from the Alexandria database"}, "values": {"filled_shells": {"Al 3p": {"electrons_per_atom": 0.7, "centre_eV": -2.78, "lower_mark_eV": -3.6, "upper_mark_eV": -1.2}, "Pa 6d": {"electrons_per_atom": 1.6, "centre_eV": -2.87, "lower_mark_eV": -4.0, "upper_mark_eV": -1.5}, "Pa 5f": {"electrons_per_atom": 1.5, "centre_eV": -1.54, "lower_mark_eV": -2.9, "upper_mark_eV": -0.5}, "O 2p": {"electrons_per_atom": 4.9, "centre_eV": -1.82, "lower_mark_eV": -3.6, "upper_mark_eV": -0.4}}, "shares_within_0.3_eV_of_the_valence_band_top_percent": {"O 2p": 86, "Pa 5f": 5, "Ca 3d": 1, "the rest": 6}, "shares_within_0.3_eV_of_the_conduction_band_bottom_percent": {"Pa 5f": 98, "Ca 3d": 1, "O 2p": 1}, "shares_of_the_highest_filled_state_percent": {"O 2p": 84, "Pa 5f": 7, "the rest": 8}, "shares_of_the_lowest_empty_state_percent": {"Pa 5f": 97, "Ca 3d": 2}}, "ground_state": {"method": "r²SCAN", "program": "our DFT code", "energy_above_hull_meV_per_atom": 106, "magnetic_order": "none"}, "run_times": {"this_property": ["Our DFT code, r²SCAN single point with density of states, 2 runs (16 atoms, 100 k-points, 968-point k-mesh for the density of states): 36 to 37 s each on 16 vCPUs (Intel Xeon).", "Of these, the runs added for the analysis of the shells (methods run: r²SCAN) used 9.6 vCPU-minutes.", "Of these, the runs added for the analysis of the band edges (methods run: r²SCAN) used 9.9 vCPU-minutes.", "A calculation may also rest on runs that weren't added for it."]}}